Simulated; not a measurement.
{"formula": "Nd2MgGe2", "space_group": "P4/mbm", "property": "orbital make-up of the electronic states", "method": {"name": "r²SCAN, with Löwdin's projections of the states", "program": "our DFT code", "known_error": "In our tests on 61 crystals, our DFT code and VASP agreed within 0.05 eV on a centre and 1 point on a share nine times in ten, but another choice of orbitals often changes a share by 10 to 60% of itself, and typically moves a centre by 0.1 eV, or by 0.3 for an early metal's d and 0.7 for a metal's p."}, "notes": ["Our DFT code projects the states on free atoms' orbitals, made orthogonal by Löwdin's method, and our own script averages over energy, so counts and shares are approximate.", "A shell's centre is the mean energy of the middle 80% of its filled states, over all its element's atoms, and its marks are the means around their 10% and 90% points. Its count includes its share of the bonds, so a formally empty shell has one too.", "Energies are from the Fermi level, and states are counted down to −17 eV. A shell may have gaps between its marks, so its centre is a mean and needn't be a level. Weight in a distant band can pull a mark far out, and the centre too.", "Densities of states are of both spins, and are converged to about 5%, except beside narrow peaks and in dips. Those at the Fermi level are averaged over about 0.1 eV, so beside a steep edge they take in its tail.", "The rest of the states lies in shells that aren't named, such as most elements' outer s, or in no orbital, as between the atoms. Most metals' empty p shells aren't projected on, so their neighbours' counts and shares take in part of that weight.", "The d shell of Nd is wide enough to take in part of the neighbours' states, so its weight in the filled states and at the Fermi level can be too high.", "The remaining notes are on the crystal's structure and ground state.", "Nd is calculated as trivalent, with its 4f electrons held in the core, so their moment and levels are left out. Its PAW file is pslibrary's, regenerated with an added f projector that was set by agreement with VASP."], "structure": {"cell": {"a": 7.465, "c": 4.392}, "sites": [["Nd", "4g", 0.179, 0.679, 0], ["Mg", "2b", 0, 0, 0.5], ["Ge", "4h", 0.3802, 0.8802, 0.5]], "relaxed_in": "r²SCAN", "starting_structure": "a calculated one from the Materials Project"}, "values": {"filled_shells": {"Nd 5d": {"electrons_per_atom": 2.3, "centre_eV": -1.87, "lower_mark_eV": -6.3, "upper_mark_eV": -0.4}, "Ge 4s": {"electrons_per_atom": 1.4, "centre_eV": -8.4, "lower_mark_eV": -9.8, "upper_mark_eV": -5.8}, "Ge 4p": {"electrons_per_atom": 3.1, "centre_eV": -2.28, "lower_mark_eV": -4.7, "upper_mark_eV": -0.9}}, "states_at_the_fermi_level_per_eV_per_atom": 0.33, "mean_states_per_eV_per_atom_in_ranges_from_the_fermi_level": {"−1.5 to 0 eV": 0.61, "−0.3 to 0 eV": 0.31, "0 to 0.3 eV": 0.29, "0 to 1.5 eV": 0.4}, "shares_at_the_fermi_level_percent": {"Nd 5d": 68, "Ge 4p": 18, "the rest": 14}, "states_at_the_fermi_level_per_eV_per_atom_of_its_element": {"Nd 5d": 0.57, "Ge 4s": 0.002, "Ge 4p": 0.15}}, "ground_state": {"method": "r²SCAN", "program": "our DFT code", "energy_above_hull_meV_per_atom": 0, "magnetic_order_without_4f_moments": "none"}, "notes_on_the_results": {"notes": ["Within 1.5 eV of the Fermi level the density of states, per eV and atom and averaged over about 0.1 eV, is highest (0.89) at +1.40 eV. Within 1.5 eV of the Fermi level it is lowest (0.22) at +0.35 eV."]}, "run_times": {"this_property": ["Our DFT code, r²SCAN single point with density of states (10 atoms, 200 k-points, 1,215-point k-mesh for the density of states): 19 s on 16 vCPUs (AMD EPYC)."]}}